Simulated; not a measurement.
{"formula": "InBr", "space_group": "Cmcm", "property": "relaxed structure and ground state", "method": {"name": "LAK", "program": "VASP 6.6.1", "in_general": "The crystal is relaxed with density functional theory in VASP, a plane-wave PAW code, using LAK, a meta-GGA functional, with spin. DFT starts from a learned potential's guess (PET-MAD or PET-OMat) where that lies near the starting structure, and from the starting structure too where the guess goes far. A few collinear magnetic orders are tried wherever a moment survives, and the relaxation keeps the starting symmetry unless such an order lowers it. All this is at 0 K, for perfectly ordered crystals, without zero-point energy, spin–orbit coupling, a Hubbard U or long-range dispersion forces. VASP gives the energies, forces and stresses, and our own optimiser moves the atoms and the cell, with the stress corrected for the finite cutoff."}, "structure": {"cell": {"a": 4.64, "b": 13.216, "c": 4.834}, "sites": [["In", "4c", 0, 0.1172, 0.25], ["Br", "4c", 0, 0.345, 0.25]], "relaxed_in": "LAK", "starting_structure": "a measured one from the Crystallography Open Database", "before_relaxation": {"space_group": "Cmcm", "cell": {"a": 4.46, "b": 12.39, "c": 4.73}, "sites": [["In", "4c", 0, 0.114, 0.25], ["Br", "4c", 0, 0.34, 0.25]]}}, "values": {"volume_Å3_per_atom": 37.05, "density_g_per_cm3": 4.36, "formation_energy_eV_per_atom": -0.928, "band_gap_eV": 2.13, "least_direct_gap_eV": 2.22, "magnetic_order": "none"}, "measured": ["Measured at an unlisted temperature: a = 4.460 Å, b = 12.390 Å and c = 4.730 Å (Wyckoff, Crystal Structures, volume 1, 1963; COD 9008982). The relaxed volume is 13.4% larger. In the measured cell, the relaxed fractional coordinates put every atom within 0.07 Å of its measured place."], "notes_on_the_results": {"notes": ["Relaxed InBr: space group Cmcm, 4 atoms in the primitive cell, 37.05 Å³ per atom, 4.36 g/cm³", "Neighbours: In has 5 Br (1 at 3.01 and 4 at 3.39 Å). Br has 5 In (1 at 3.01 and 4 at 3.39 Å). The shortest In–In distance is 3.93 Å.", "The strongest bonds, judged by their lengths, form layers, and the shortest contact between those is In–In at 3.93 Å.", "Formation energy: −0.928 eV per atom, from tetragonal In (space group I4/mmm) and solid Br₂ (space group Cmce).", "Magnetism: no moments survive from a start with parallel spins.", "Band gap (LAK): 2.13 eV, indirect, from a point near k = (0.52, 0, 0) to a point near k = (0, 1, 0.38). The least direct gap is 2.22 eV, at a point near k = (0.47, 0, 0). Here k is in the reciprocal axes of the conventional cell."]}, "run_times": {"this_calculation": ["VASP, LAK single point (4 atoms, 36 k-points, spin-polarised, light settings): 65 s on 4 vCPUs (AMD EPYC).", "The learned potential PET-OMat, finite-difference Hessian to precondition DFT's relaxation, 2 runs (4 atoms): 10 to 13 s each on 4 vCPUs (Intel Xeon).", "VASP, LAK relaxation, 2 runs (4 atoms): 4.5 min (36 k-points, 7 steps) and 5.5 min (144 k-points, 4 steps) on 4 vCPUs (AMD EPYC).", "VASP, LAK single point with band energies (4 atoms, 75 k-points, bands at 152 k-points): 4.2 min on 4 vCPUs (AMD EPYC).", "Together these used 63 vCPU-minutes."]}}